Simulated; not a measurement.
{"formula": "BaSO4", "space_group": "Pnma", "property": "relaxed structure and ground state", "method": {"name": "SCAN", "program": "VASP 6.6.1", "in_general": "The crystal is relaxed with density functional theory in VASP, a plane-wave PAW code, using SCAN, a meta-GGA functional, with spin. DFT starts from a learned potential's guess (PET-MAD or PET-OMat) where that lies near the starting structure, and from the starting structure too where the guess goes far. A few collinear magnetic orders are tried wherever a moment survives, and the relaxation keeps the starting symmetry unless such an order lowers it. All this is at 0 K, for perfectly ordered crystals, without zero-point energy, spin–orbit coupling, a Hubbard U or long-range dispersion forces. VASP gives the energies, forces and stresses, and our own optimiser moves the atoms and the cell, with the stress corrected for the finite cutoff."}, "values": {"volume_Å3_per_atom": 14.42, "density_g_per_cm3": 4.48, "formation_energy_eV_per_atom": -2.494, "band_gap_eV": 6.98, "least_direct_gap_eV": 7.03, "magnetic_order": "none"}, "structure": {"cell": {"a": 8.882, "b": 5.445, "c": 7.156}, "sites": [["Ba", "4c", 0.1846, 0.25, 0.1577], ["S", "4c", 0.0624, 0.25, 0.6899], ["O", "4c", 0.1845, 0.25, 0.5502], ["O", "4c", 0.4128, 0.25, 0.8959], ["O", "8d", 0.0791, 0.0294, 0.8109]], "relaxed_in": "SCAN", "starting_structure": "a measured one from the Crystallography Open Database", "before_relaxation": {"space_group": "Pnma", "cell": {"a": 8.881, "b": 5.454, "c": 7.157}, "sites": [["Ba", "4c", 0.1845, 0.25, 0.1584], ["S", "4c", 0.0625, 0.25, 0.691], ["O", "4c", 0.1824, 0.25, 0.5501], ["O", "4c", 0.412, 0.25, 0.8927], ["O", "8d", 0.0806, 0.0301, 0.8111]]}}, "measured": ["Measured at 293 K: a = 8.881 Å, b = 5.454 Å and c = 7.157 Å (Paulsen et al., Zeitschrift für Kristallographie - New Crystal Structures, 2023; COD 8107510). The relaxed volume is 0.2% smaller. In the measured cell, the relaxed fractional coordinates put every atom within 0.03 Å of its measured place."], "notes_on_the_results": {"notes": ["Relaxed BaSO₄: space group Pnma, 24 atoms in the primitive cell, 14.42 Å³ per atom, 4.48 g/cm³", "Neighbours: Ba has 12 O at 2.76 to 3.33 Å. S has 4 O (1 at 1.46, 1 at 1.48 and 2 at 1.49 Å). O1 has 1 S at 1.48 Å and 3 Ba (1 at 2.81 and 2 at 3.06 Å). O2 has 1 S at 1.46 Å and 3 Ba (1 at 2.76 and 2 at 3.33 Å). O3 has 1 S at 1.49 Å and 3 Ba (1 at 2.80, 1 at 2.81 and 1 at 2.91 Å). The shortest Ba–S distance is 3.52 Å.", "Formation energy: −2.494 eV per atom, from bcc Ba (space group Im-3m), orthorhombic S₈ (space group Fddd) and O₂ molecules.", "Magnetism: no moments survive from a start with parallel spins.", "Band gap (SCAN): 6.98 eV, indirect, from a point near k = (0, 0, 0.33) to Γ. At their nearest, the two edges' k-points lie 0.29 Å⁻¹ apart. The least direct gap is 7.03 eV, at Γ. Here k is in the reciprocal axes of the conventional cell."]}, "run_times": {"this_calculation": ["The learned potential PET-MAD, first guess at the structure, which DFT may not use (24 atoms): 11 s on 4 vCPUs (Intel Xeon).", "VASP, SCAN single point (24 atoms, 18 k-points, spin-polarised, light settings): 7.0 min on 4 vCPUs (Intel Xeon).", "VASP, SCAN single point (24 atoms, 72 k-points): 3.0 min on 16 vCPUs (Intel Xeon).", "The learned potential PET-OMat, finite-difference Hessian to precondition DFT's relaxation (24 atoms): 11 s on 4 vCPUs (AMD EPYC).", "VASP, SCAN relaxation (24 atoms, 18 k-points, 12 steps): 12 min on 16 vCPUs (Intel Xeon).", "VASP, SCAN single point with band energies (24 atoms, 36 k-points, bands at 81 k-points): 9.9 min on 16 vCPUs (Intel Xeon).", "Together these used 7.2 vCPU-hours."]}}